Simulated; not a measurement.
{"formula": "BaNb2O6", "space_group": "P-31m", "property": "refractive index and optical absorption", "method": {"name": "r²SCAN by independent particles, moved to HSE06's gap, without excitons, local fields, phonons or spin–orbit coupling", "program": "dft", "known_error": "In our tests on 54 crystals with direct gaps over 1.2 eV, it missed the refractive index measured below the gap by 3% on average, while Abbe numbers were about a quarter too high, and absorption near the edge was often only half the measured."}, "notes": ["The onsets share the error of HSE06's gap. In our tests on 35 oxides of early transition metals to which it gave over 4 eV, HSE06's gap was always wider than the measured one, mostly an edge of absorption, by 1.0 eV on average.", "Coordinates of k are in the reciprocal axes of the conventional cell.", "The remaining notes are on the crystal's structure and ground state.", "In a wide-gap oxide of Ti, V, Nb, Ta, Mo or W, the gap in r²SCAN is typically 0 to 15% below the measured edge of absorption, by our tests."], "structure": {"cell": {"a": 5.352, "c": 5.664}, "sites": [["Ba", "1a", 0, 0, 0], ["Nb", "2d", "1/3", "2/3", 0.5], ["O", "6k", 0.3973, 0, 0.3016]], "relaxed_in": "r²SCAN", "starting_structure": "a calculated one from the Open Quantum Materials Database"}, "values": {"refractive_index_at_long_wavelengths": 2.0, "electronic_permittivity": 4.02, "refractive_index_at_589_nm": 2.05, "refractive_index_at_589_nm_by_polarisation": {"across c": 2.08, "along c": 1.99}, "birefringence_at_long_wavelengths": 0.087, "birefringence_at_589_nm": 0.097, "abbe_number": 30, "onset_of_direct_absorption_at_1_per_μm_eV": 5.18, "onset_above_band_gap_eV": 0.25, "onset_of_direct_absorption_at_10_per_μm_eV": 5.5, "direct_absorption_at_589_nm_per_μm": 0, "efficiency_of_an_ideal_solar_cell_0.5_μm_thick_by_direct_absorption_percent": 0.0}, "ground_state": {"method": "r²SCAN", "program": "dft", "energy_above_hull_meV_per_atom": 16, "magnetic_order": "none"}, "notes_on_the_results": {"notes": ["Every transition is moved up by 1.10 eV, which makes the least direct gap 5.18 eV, as in HSE06. The band gap in HSE06 is 4.94 eV, and without phonons nothing is absorbed between the two.", "The transition across r²SCAN's least direct gap, at a point near k = (0.65, −0.32, 0.13), is weak: its Kane energy 2|p|²/m is 0.73 eV, as a mean over polarisations (1.1 across c and 0.00 along c). That is summed over the 2 transitions within about 0.03 eV of the lowest. The first transition at that point whose mean Kane energy is 1 eV or more lies 0.97 eV higher.", "Some polarisation reaches 1 per μm at 5.18 eV, and at 5.33 eV all of them do, a spread of 0.15 eV. By axis, it is first reached at 5.18 eV across c and 5.33 eV along c.", "Up to 12 eV, the mean ε₂, smoothed, has peaks of 7.2 at 6.3 eV, 4.8 at 10.0 eV and 5.2 at 11.2 eV.", "The remaining notes are on the crystal's structure and ground state.", "The crystal lies 16 meV per atom above another structure of this formula, a measured one (COD 1534920) in space group P2_1/c."]}, "run_times": {"this_property": ["HSE06 single point with band energies (9 atoms, 4×4×4 k-mesh, bands at 3 k-points): 20 s on 16 vCPUs (AMD EPYC).", "r²SCAN single point with independent-particle optics, 2 runs (9 atoms, 150 k-points): 8 s (1 k-point for the optics, 32 empty bands) and 12 min (45 empty bands) on 4 vCPUs (AMD EPYC).", "Together these used 54 vCPU-minutes."]}}